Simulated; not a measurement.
{"film": "amorphous In–Zn oxide (In:Zn = 1:3)", "defect": "an added O₂ molecule", "series": "O₂ molecules in amorphous In–Zn oxide (In:Zn = 1:3), from site to site", "method": "Plane-wave PAW DFT in our DFT code, at the one k-point (¼, ¼, ¼) and at the film's own fixed lattice. r²SCAN found the structures, with the middle of a smooth cutoff at 330 eV in the searches and then at 540 eV. HSE06, DD-PBE0 and HISS are single points at those structures, at 510 eV. DD-PBE0 has 1/ε∞ = 0.252 of exact exchange, by the film's calculated ε∞, and HISS is a double range-separated hybrid. An even number of electrons was relaxed without spin, and then tested for a lower magnetic state in r²SCAN, but not in the hybrids. \"HSE06, relaxed\" is no single point, but has each structure converged again in HSE06. At each charge DFT relaxed starting structures about the site. Where a first round of those gave a form of the wanted sort, with an even number of electrons, a learned potential proposed more. The lowest form of that sort was taken, which needn't be the lowest in the cell. Where hops were searched, it then settled, step by step, into any lower minimum that it reaches with its charge kept, either over less than 0.2 eV or, if that minimum is no hop away, by a way no higher than its lowest hop. The film wasn't annealed about it. The two added O stay bonded: as a molecule at 0, a superoxide at −1 and a peroxide at −2. Unlike other even forms, the molecule was relaxed with spin, as a triplet, and has to keep at least 1.4 of its spin of 2 on its own atoms. Two separate added O may lie lower, and so may the charge −4, as two oxide ions. The first starts lay within about 3.5 Å of the chosen O, and were followed wherever they relaxed to. No dispersion correction was added, which would lower a molecule's energy in the film. Its turning and rattling are treated as harmonic vibrations, which is crude in a wide void. A formation energy has the Fermi level at the same method's conduction edge, counts O from ½O₂ at rest, and has Kumagai and Oba's correction for a charge's images. A level (q/q′) is the Fermi level at which those charges' lowest forms tie. Unless they say otherwise, levels are counted from the same method's conduction edge in the perfect cell, with its atoms at rest, so a positive one is in the band. The valence edge is that cell's highest filled level, and a level under it means that the holes would rather be in the band. Two charges' forms may lie at different places, and what is calculated from both then includes the energy of that move. The edges are from a 2×2×2 mesh through Γ. Electrons that spread over more than a quarter of the atoms are the band's, and give no value. Atoms' charges and spins, lengths and harmonic wavenumbers are r²SCAN's, the last with all but the defect's own atoms held. A free energy adds the ideal gases, those atoms' modes and an O₂'s spin states, less the chosen O's three modes for each O of the film that those atoms include or replace, and no other change in the film's vibrations or edges. To see whether the glass itself had relaxed, each of r²SCAN's forms was undone and relaxed, which can miss a gain. A form one hop away wasn't, and may include one. It's the end of a hop that was recorded, and others may end lower. In, Ga and Zn count as bonded to O, F or N within 2.65, 2.35 and 2.5 Å, and to Cl within 0.35 more. Two anions are bonded within 2.1 Å, or 2.3 with Cl. A metal's count of O leaves out an added O₂. Its bond to O is broken or made if it passes that length by 0.15 Å on both sides. Coordinates are in Å from the middle of the defect's anions, or from the O that has most of a lone hole, as are a form's distances to the chosen site and to other forms. The film's change leaves out any atom that is added or taken out, with its bonds.", "film's_making": "The film is modelled by 7 cubic, periodic and stoichiometric cells of 153 atoms, with no surface and no hydrogen of their own. A learned potential cooled each from a melt, at 30 K/ps from 1,900 to 700 K, at no pressure. Most compositions were cooled more slowly, but those like this one then tend to crystallise. 3 more of this film's cells were dropped for beginning to crystallise. r²SCAN relaxed the cells to zero pressure, though a cube keeps a shear stress of about 1 GPa, and aged them: it put a vacancy (neutral, and +2) or a proton at each O, or a hydride beside each metal atom, relaxed, undid that and relaxed again, and kept any form that was over 0.04 eV lower with no O–O or metal–metal bond. A wider search can still find lower ones. A sputtered or ALD film isn't made so, and its structure may differ.", "known_errors": "At 30 sites of ten such defects in three compositions, r²SCAN's search was repeated with up to twice the starts and other random shakes. Of their 55 forms, 51 kept their energy within 0.05 eV. The other four differed by 0.3 to 0.5 eV (20 to 35% of r²SCAN's mean gap), two each way, so a search can miss a lower form. In cells four times as large, relaxed again in r²SCAN at the lower cutoff and with no new search, 55 formation energies moved by 0.13 eV, and 39 levels by 0.12 (root mean squares; both about 9% of that gap). Those of charged added O, of two holes and of two trapped electrons moved by up to 0.5. At the same structures, 16 r²SCAN levels differed in VASP by 0.04 eV, and 47 formation energies by 0.08 (root mean squares; 3 and 6% of that gap). From each method's conduction edge, 27 two-electron levels of added O, and of N, F or Cl in an O's place, lay on average 0.60 eV higher in r²SCAN than in the RPA with G₀W₀'s edge, and 0.42 higher in HSE06 (20 and 14% of G₀W₀'s gap). DD-PBE0's and HISS's differed from the RPA's by 2 and 4% of it (root mean squares).", "lab_check": "No energy or level of this defect in an amorphous film was compared with a measurement, so those and their trends with composition are unchecked. We found no sound measured energy of a peroxide of In, Ga or Zn. In crystals, the enthalpies of making Li₂O₂, SrO₂ and BaO₂ from their metals' oxides and O₂ were compared with measured ones, at 298 K and with r²SCAN's harmonic modes. HSE06's were too high by 0.29 eV for each added O (a root mean square; 49% of their size), which misses our bar of 0.2 eV, DD-PBE0's by 49%, HISS's by 41% and r²SCAN's by 27%. HSE06's changes between metals were off by 17% of the measured changes, within our bar of 50%. HSE06's gap of amorphous InGaZnO₄ is 21% under measured ones, and DD-PBE0's and HISS's are 8 to 9% over.", "cell": {"atoms": "In18 Zn54 O81", "side_Å": 12.42, "film's_density_g/cm³": 6.03}, "site": "cell 7, site 84, an O that was chosen beside its cell's widest void", "cell's_gap_eV": {"r²SCAN": 0.84, "HSE06": 1.93, "DD-PBE0": 2.64, "HISS": 2.81, "HSE06, relaxed": 1.99}, "calculated_static_permittivity_in_the_correction": 13.3, "charges": [{"charge": "0", "starting_structures": "28", "it_is": "a triplet O₂ molecule", "bonds": ["O–O at 1.215 Å"], "its_anions": [{"atom": "O", "its_metals_(and_how_many_O_each_has)": "none", "Bader_charge_e": -0.09, "spin": 0.87}, {"atom": "O", "its_metals_(and_how_many_O_each_has)": "Zn at 2.47 Å (4 O)", "Bader_charge_e": -0.09, "spin": 0.88}], "from_the_chosen_site_Å": 3.04, "film's_change": {"furthest_move": "Zn by 0.67 Å", "move_over_0.5_Å": "1 Zn", "bonds_broken": "1 Zn–O", "bonds_made": "1 Zn–O"}, "its_own_atoms'_wavenumbers_cm⁻¹": [1485, 245, 189, 170, 140, 88], "formation_energy_eV": {"r²SCAN": 0.73, "HSE06": 1.26, "DD-PBE0": 1.24, "HISS": 1.21, "HSE06, relaxed": 1.24}, "to_add_for_a_free_energy_eV": {"against": "0.2 bar of O₂", "100 °C": 0.64, "250 °C": 0.87}}, {"charge": "−1", "starting_structures": "14, of which 1 shared their charge with a band, or had another spin on the molecule", "it_is": "a superoxide ion", "bonds": ["O–O at 1.319 Å"], "its_anions": [{"atom": "O", "its_metals_(and_how_many_O_each_has)": "Zn at 2.30 Å (4 O)", "Bader_charge_e": -0.36, "spin": 0.49}, {"atom": "O", "its_metals_(and_how_many_O_each_has)": "Zn at 2.03 Å (4 O), Zn at 2.09 Å (4 O)", "Bader_charge_e": -0.45, "spin": 0.4}], "from_the_chosen_site_Å": 3.09, "film's_change": {"furthest_move": "O by 0.32 Å"}, "its_own_atoms'_wavenumbers_cm⁻¹": [1189, 499, 297, 210, 170, 139], "highest_filled_Kohn–Sham_level,_where_it's_over_the_valence_edge_and_lies_at_the_defect,_from_the_conduction_edge_eV": {"r²SCAN": -0.32, "HSE06": -1.55, "DD-PBE0": -2.27, "HISS": -2.56, "HSE06, relaxed": -1.45}, "formation_energy_eV": {"r²SCAN": 0.55, "HSE06": 0.76, "DD-PBE0": 0.43, "HISS": 0.21, "HSE06, relaxed": 0.72}, "of_which_the_images'_correction_in_r²SCAN_eV": 0.11, "to_add_for_a_free_energy_eV": {"against": "0.2 bar of O₂", "100 °C": 0.7}}, {"charge": "−2", "starting_structures": "40", "it_is": "a peroxide ion", "bonds": ["O–O at 1.483 Å"], "its_anions": [{"atom": "O", "its_metals_(and_how_many_O_each_has)": "Zn at 2.02 Å (4 O), Zn at 2.08 Å (3 O), Zn at 2.20 Å (4 O)", "Bader_charge_e": -0.72}, {"atom": "O", "its_metals_(and_how_many_O_each_has)": "Zn at 2.02 Å (3 O), Zn at 2.03 Å (3 O)", "Bader_charge_e": -0.7}], "from_the_chosen_site_Å": 1.79, "film's_change": {"furthest_move": "Zn by 1.42 Å", "move_over_0.5_Å": "5 Zn and 4 O", "bonds_broken": "6 Zn–O", "bonds_made": "1 In–O and 4 Zn–O"}, "atoms_within_3.5_Å_xyz": "O -0.53 0.19 -0.49; O 0.53 -0.19 0.49; Zn -0.49 -1.34 1.80; Zn 1.69 1.46 0.70; Zn -0.92 2.23 -0.42; Zn -0.03 0.62 -2.40; Zn -2.03 -1.29 -1.11; O 0.06 2.48 1.18; O -2.04 -1.93 0.70; O 1.95 0.08 -2.38; Zn -0.49 1.38 2.76; O -2.13 0.23 -2.35; O -1.58 -0.21 2.97; O 0.18 2.63 -2.13; O 3.22 0.21 1.16", "its_own_atoms'_wavenumbers_cm⁻¹": [855, 473, 390, 369, 289, 234], "highest_filled_Kohn–Sham_level,_where_it's_over_the_valence_edge_and_lies_at_the_defect,_from_the_conduction_edge_eV": {"HSE06, relaxed": -1.42}, "formation_energy_eV": {"r²SCAN": 0.6, "HSE06": 0.57, "DD-PBE0": -0.07, "HISS": -0.46, "HSE06, relaxed": 0.5}, "of_which_the_images'_correction_in_r²SCAN_eV": 0.37, "to_add_for_a_free_energy_eV": {"against": "0.2 bar of O₂"}}], "between_the_charges'_forms_in_r²SCAN_Å": {"0 and −1": 0.1, "0 and −2": 4.6, "−1 and −2": 4.6}, "levels_from_the_conduction_edge_eV": {"(0/−2)": {"r²SCAN": -0.07, "HSE06": -0.35, "DD-PBE0": -0.66, "HISS": -0.84, "HSE06, relaxed": -0.37}, "(0/−1)": {"r²SCAN": -0.18, "HSE06": -0.5, "DD-PBE0": -0.81, "HISS": -0.99, "HSE06, relaxed": -0.51}, "(−1/−2)": {"r²SCAN": 0.05, "HSE06": -0.2, "DD-PBE0": -0.5, "HISS": -0.68, "HSE06, relaxed": -0.22}}, "correlation_energy_U,_the_second_electron's_level_less_the_first's_eV": {"r²SCAN": 0.23, "HSE06": 0.3, "DD-PBE0": 0.31, "HISS": 0.31, "HSE06, relaxed": 0.29}, "stablest_of_these_charges_at_the_conduction_edge,_before_any_hop": {"r²SCAN": "−1", "HSE06": "−2", "DD-PBE0": "−2", "HISS": "−2", "HSE06, relaxed": "−2"}, "those_methods_agree_on_it": false, "notes": ["At charge −2, the film doesn't go back once the defect is undone, but in r²SCAN stays 0.21 eV over where it began."], "note_on_the_runs": "A run of rough relaxations has up to four, with the time of all and the steps of the longest.", "run_times": ["rough r²SCAN relaxations of a search, in our DFT code, 7 runs (155 atoms): 499 to 2,475 s each on 8 vCPUs (AMD EPYC, Intel Xeon).", "rough r²SCAN relaxations of a search, in our DFT code, 28 runs (153 to 155 atoms): 73 to 2,404 s each on 4 vCPUs (AMD EPYC, Intel Xeon).", "relaxations with a learned potential, and not DFT, 2 runs (155 atoms): 5 to 6 s each on one shared H100.", "r²SCAN relaxation and single point, in our DFT code (155 atoms): 1,192 s on 16 vCPUs (AMD EPYC).", "single points in HSE06, DD-PBE0, HISS, with the search for lower states, in our DFT code, 3 runs (155 atoms): 58 to 252 s each on one H100.", "HSE06 relaxation and single point, in our DFT code, 3 runs (155 atoms): 32 to 96 s each on one H100.", "r²SCAN force constants by finite differences, in our DFT code, 4 runs (153 to 155 atoms): 386 to 1,431 s each on 8 vCPUs (AMD EPYC, Intel Xeon).", "r²SCAN relaxation and single point, in our DFT code, 3 runs (153 to 155 atoms): 157 to 339 s each on 8 vCPUs (AMD EPYC, Intel Xeon).", "the molecule O₂ in each method, in our DFT code (2 atoms): 72 s on one H200.", "rough r²SCAN relaxations of a search, in our DFT code (153 atoms): 7 s on one H200.", "r²SCAN relaxation and single point, in our DFT code (153 atoms): 12 s on one H200.", "single points in HSE06, DD-PBE0, HISS, with the search for lower states, in our DFT code (153 atoms): 45 s on one H200.", "HSE06 relaxation and single point, in our DFT code (153 atoms): 32 s on one H200.", "single points in r²SCAN, HSE06, DD-PBE0, HISS, with the search for lower states, in our DFT code (153 atoms): 113 s on one H200.", "single points in HSE06, with the search for lower states, in our DFT code (153 atoms): 38 s on one H200."]}